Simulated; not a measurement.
{"formula": "Sc2Mg2Co", "space_group": "I4/mmm", "property": "relaxed structure and formation energy", "method": {"name": "r²SCAN", "program": "dft", "known_error": "On magnetic metals in our tests, it missed measured formation enthalpies by 0.08 eV per atom and volumes by 2% on average. Its competing phases and elements may have used any of our builds. Put on one zero, their energies agreed within 0.13 meV per atom in nine of ten, but about one magnetic run in fifty ended in another state."}, "notes": ["A learned potential took the relaxation's first steps, and DFT finished it. No distortion of lower symmetry was looked for, except any that an order of spins or orbitals brings, so the crystal may be unstable against one.", "The hull is built from a list of measured and predicted phases of these elements, in the same method. Most of those were relaxed by a learned potential and then loosely by DFT, which in a few left the potential's cell as it was.", "In our tests the cohesive energies of 22 transition metals missed by 0.4 eV per atom on average, and a compound carries its elements' errors in proportion.", "The states at the Fermi level are averaged over about 0.1 eV.", "The formation energy is relative to hcp Sc (ferromagnetic in r²SCAN, unlike the real metal; the moments lower that metal by about 40 meV per Sc atom), hcp Mg and ferromagnetic fcc Co (lower in r²SCAN than its usual form).", "Our list of phases has no other structure of this formula, so none was compared.", "r²SCAN puts the magnetic metals Cr, Fe and Co too low in energy beside many of their compounds, so one that has been made can seem unstable, most of all where that element is among its competing phases. In our tests, the formation energies of CoSb, Co₂P, Zr₂Co, HfCo₂, FeGe, FeSi and Cr₃Si lay about 0.1 to 0.2 eV per atom above measured ones, but those of Pt's alloys with Cr or Fe (CrPt₃, FePt, FePt₃ and Fe₃Pt) lay about as far below.", "r²SCAN can give a metal moments that are too large, or that the real one lacks, and can choose the wrong order."], "caution": "Some of these results are doubtful; see the notes after them.", "values": {"formation_energy_eV_per_atom": -0.192, "energy_above_hull_meV_per_atom": 0, "cohesive_energy_eV_per_atom": 3.43, "band_gap_eV": 0.0, "states_at_fermi_level_per_eV_per_atom": 0.28, "unenhanced_sommerfeld_coefficient_mJ_per_K2_per_mol_of_atoms": 0.67, "density_g_per_cm3": 3.25, "volume_Å3_per_atom": 20.19, "magnetic_order": "antiferromagnetic", "kind_of_order_is_decided_in_this_method": true, "net_moment_μB_per_formula_unit": 0.0, "dimensions_of_bonding": 3, "is_polar": false, "nearest_neighbours_Å": {"Sc–Co": 2.73, "Mg–Mg": 3.08}, "neighbours": {"Sc": "4 Co at 2.73 Å, 5 Sc (1 at 2.99 and 4 at 3.23 Å) and 4 Mg at 3.24 Å", "Mg": "8 Mg (4 at 3.08 and 4 at 3.23 Å) and 4 Sc at 3.24 Å [cuboctahedron]", "Co": "8 Sc at 2.73 Å [cube]"}, "shortest_distances_of_other_pairs_Å": {"Co–Co": 3.23, "Mg–Co": 3.79}, "lowest_mixture_of_other_formulas": [{"formula": "Sc2MgCo", "space_group": "P4/mmm", "share_of_atoms": 0.8, "formation_energy_eV_per_atom": -0.228, "structure_is_by_analogy": true}, {"formula": "Mg", "share_of_atoms": 0.2}], "energy_above_that_mixture_meV_per_atom": -10}, "structure": {"cell": {"a": 3.233, "c": 19.312}, "sites": [["Sc", "4e", 0, 0, 0.4226], ["Mg", "4e", 0, 0, 0.1965], ["Co", "2a", 0, 0, 0]], "relaxed_in": "r²SCAN", "before_relaxation": {"source": "a calculated one from the Alexandria database", "space_group": "I4/mmm", "cell": {"a": 3.169, "c": 20.047}, "sites": [["Sc", "4e", 0, 0, 0.4243], ["Mg", "4e", 0, 0, 0.1948], ["Co", "2a", 0, 0, 0]]}}, "notes_on_the_results": {"notes": ["The relaxed crystal is itself among the listed phases, one from Alexandria.", "Against the structure on which the magnetic orders were first compared, the lowest one's relaxation strains the crystal by up to 2.6%.", "Its electrons could fill whole bands, but these overlap the next by at least 1.62 eV."]}, "run_times": {"relaxation_and_ground_state": ["The learned potential PET-OMat, first guess at the structure, which DFT may not use (5 atoms): 9 s on 4 vCPUs (Intel Xeon).", "r²SCAN single point, 9 runs: from 6 s (5 atoms, 100 k-points, spin-polarised) to 19 s (10 atoms, 200 k-points, spin-polarised, light settings) on 4 vCPUs (AMD EPYC), summing to 92 s.", "r²SCAN single point, 5 runs (spin-polarised): from 10 s (10 atoms, 512 k-points) to 21 s (20 atoms, 256 k-points) on 16 vCPUs (AMD EPYC), summing to 73 s.", "r²SCAN relaxation (5 atoms, 400 k-points, spin-polarised, 6 steps): 21 s on 4 vCPUs (AMD EPYC).", "r²SCAN relaxation, 3 runs (spin-polarised): from 13 s (5 atoms, 1,024 k-points, 5 steps) to 1.7 min (20 atoms, 256 k-points, 8 steps) on 16 vCPUs (AMD EPYC), summing to 2.1 min.", "r²SCAN single point with band energies (10 atoms, 512 k-points, bands at 126 k-points, spin-polarised): 12 s on 16 vCPUs (AMD EPYC).", "Together these used 64 vCPU-minutes."]}}